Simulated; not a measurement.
{"formula": "CuInHfTe3", "space_group": "Cmcm", "property": "band gap", "method": {"name": "HSE06, without phonons or spin–orbit coupling, but for the values that name the coupling", "program": "dft", "known_error": "In our tests on nine compounds of Cu with an early transition metal, HSE06 was usually too wide, by 0.3 eV on average, and in two such oxides of Ag it was within 0.25."}, "notes": ["The change that spin–orbit coupling makes to the gap is from HSE06 made self-consistent with it.", "Coordinates of k are in the reciprocal axes of the conventional cell."], "caution": "Some of these results are doubtful; see the notes after them.", "structure": {"cell": {"a": 4.05, "b": 14.933, "c": 10.677}, "sites": [["Cu", "4c", 0, 0.466, 0.25], ["In", "4c", 0, 0.7536, 0.25], ["Hf", "4a", 0, 0, 0], ["Te", "4c", 0, 0.0749, 0.25], ["Te", "8f", 0, 0.3656, 0.0531]], "relaxed_in": "r²SCAN+rVV10", "starting_structure": "a calculated one from the Open Quantum Materials Database"}, "values": {"band_gap_eV": 0.43, "gap_type": "indirect, but nearly direct", "valence_top_at": "Γ", "conduction_bottom_at": "zone-boundary point k = (0, 1, 0)", "least_direct_gap_eV": 0.45, "least_direct_gap_at": "Γ", "band_gap_with_spin_orbit_eV": 0.26, "gap_type_with_spin_orbit": "direct, or nearly so", "least_direct_gap_with_spin_orbit_eV": 0.26}, "ground_state": {"method": "r²SCAN+rVV10", "program": "dft", "energy_above_hull_meV_per_atom": 70, "band_gap_eV": 0.16, "band_gap_with_spin_orbit_eV": 0.0, "magnetic_order": "none"}, "notes_on_the_results": {"notes": ["In so narrow a gap the coupling may have inverted the bands, which this calculation doesn't check."]}, "run_times": {"this_property": ["HSE06 single point with band energies, 6 runs (12 atoms): from 18 s (12 k-points, bands at 4 k-points) to 74 s (48 k-points, bands at 4 k-points) on 16 vCPUs, summing to 4.8 min.", "HSE06 single point, 3 runs (12 atoms): from 20 s (12 k-points) to 53 s (81 k-points) on 16 vCPUs (Intel Xeon), summing to 1.9 min.", "HSE06+SOC single point (12 atoms, 48 k-points): 4.2 min on 32 vCPUs (Intel Xeon).", "HSE06+SOC single point with band energies, 3 runs (12 atoms, 48 k-points): from 9.2 min (bands at 4 k-points) to 9.6 min (bands at 7 k-points) on 16 vCPUs (Intel Xeon), summing to 28 min.", "Together these used 12 vCPU-hours."]}}